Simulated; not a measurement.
{"formula": "Ba2ZnInN", "space_group": "P2_1/m", "property": "Bader charges", "method": {"name": "r²SCAN+rVV10, with Bader's analysis of the density", "program": "our DFT code", "known_error": "In our tests on over 100 crystals, our DFT code's and VASP's mean charges of an element differed by 0.01 e in the median, and by about 0.3 e at most, in perchlorates, where our DFT code's match a calculation with all the electrons."}, "notes": ["A Bader charge is not an oxidation state: in a salt it's usually smaller, and in an alloy it also counts how the atoms share the space.", "Our own script averages the atoms' charges, and gives any maximum of the density on a bond between two like atoms of a non-metal or metalloid to those atoms.", "Electrons between the atoms, as in an electride, count as an atom's unless the density has a maximum there."], "values": {"mean_charges_e": {"Ba": 1.26, "Zn": -0.06, "In": -0.76, "N": -1.7}, "mean_basin_volumes_Å3": {"Ba": 29.6, "Zn": 23.0, "In": 44.2, "N": 18.4}}, "structure": {"cell": {"a": 8.098, "b": 4.124, "c": 9.372, "beta": 112.2}, "sites": [["Ba", "2e", 0.1837, 0.25, 0.4697], ["Ba", "2e", 0.1891, 0.25, 0.8814], ["Zn", "2e", 0.5736, 0.25, 0.2482], ["In", "2e", 0.6562, 0.25, 0.7713], ["N", "2e", 0.83, 0.25, 0.3209]], "relaxed_in": "r²SCAN+rVV10", "starting_structure": "a calculated one from the Alexandria database"}, "ground_state": {"method": "r²SCAN+rVV10", "program": "our DFT code", "energy_above_hull_meV_per_atom": 87, "magnetic_order": "none"}, "run_times": {"this_property": ["Our DFT code, r²SCAN+rVV10 single point with Bader charges (10 atoms, 288 k-points): 22 s on 16 vCPUs (AMD EPYC)."]}}